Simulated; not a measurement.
{"formula": "Na2Yb2B2TeO10", "space_group": "P2_1/c", "property": "effective masses", "method": {"name": "r²SCAN without spin–orbit coupling or phonons, as the bare bands' conductivity masses, averaged over each edge's carriers at 300 K", "program": "The DFT code and BoltzTraP2 26.3.1"}, "notes": ["A carrier's mass is the harmonic mean over directions.", "The distance to the next band is the least at one k-point, among the states within 0.1 eV of the edge.", "Spin–orbit coupling on its heavy atoms can change the masses markedly.", "The moments are held in their order, which a real crystal may have lost at 300 K. Another order, even of nearly the same energy, can halve or double a heavy mass.", "Values are capped at 50 mₑ. A heavier mass is only rough, and the interpolation's noise can make it far too light.", "Coordinates of k are in the reciprocal axes of the conventional cell.", "The remaining notes are on the crystal's structure and ground state.", "r²SCAN binds trivalent Yb too weakly, by about 0.6 eV for each Yb atom beyond its usual error, and divalent YbCl₂ by 0.4, in our tests against measurement. It also puts Yb's filled 4f levels too high, which narrows the gap of a compound of divalent Yb or closes it.", "Beside the open 4f shell of trivalent Ce, Eu or Yb, the gap in r²SCAN usually opens at the 4f levels, and was 4 to 8 times too narrow in our tests on five oxides.", "With spin–orbit coupling a gap in r²SCAN is usually too narrow, so it needn't be nearer the real one than the gap without.", "r²SCAN can choose the wrong magnetic order, or give one to a crystal that really has none."], "caution": "Some of these results are doubtful; see the notes after them.", "structure": {"cell": {"a": 6.252, "b": 9.85, "c": 6.671, "beta": 103.67}, "sites": [["Na", "4e", 0.4164, 0.1108, 0.8317], ["Yb", "4e", 0.1252, 0.6662, 0.0236], ["B", "4e", 0.3386, 0.1001, 0.372], ["Te", "2a", 0, 0, 0], ["O", "4e", 0.006, 0.1512, 0.8214], ["O", "4e", 0.1628, 0.6166, 0.3637], ["O", "4e", 0.1982, 0.0612, 0.4906], ["O", "4e", 0.2922, 0.0623, 0.1619], ["O", "4e", 0.4777, 0.6725, 0.0527]], "relaxed_in": "r²SCAN", "starting_structure": "a measured one from the Crystallography Open Database"}, "values": {"electron_mass_mₑ": 42, "electron_masses_by_direction_mₑ": {"at 9° from a": 21, "at 9° from the normal to the ab plane": 41, "along b": "over 50"}, "electron_density_of_states_mass_mₑ": 24, "effective_density_of_conduction_states_at_300_K_per_cm3": 2.9e+21, "conduction_bottom_at": "zone-boundary point k = (0, 0, 0.5)", "distance_to_the_next_conduction_band_of_its_spin_eV": 0.0, "hole_mass_mₑ": "over 50", "hole_masses_by_direction_mₑ": {"at 6° from c": 30, "at 6° from the normal to the bc plane": "over 50", "along b": "over 50"}, "hole_density_of_states_mass_mₑ": 24, "effective_density_of_valence_states_at_300_K_per_cm3": 2.9e+21, "valence_top_at": "near k = (0.17, 0, −0.07)", "distance_to_the_next_valence_band_of_its_spin_eV": 0.0}, "ground_state": {"method": "r²SCAN", "program": "dft", "energy_above_hull_meV_per_atom": 0, "magnetic_order": "antiferromagnetic"}, "notes_on_the_results": {"notes": ["Electrons, whose edge lies at the zone-boundary point k = (0, 0, 0.5): 21.4 mₑ at 9° from a, 41.2 at 9° from the normal to the ab plane and 3300 along b, with a harmonic mean of 42.1. Their density-of-states mass, with all bands and valleys, is 23.9 mₑ. Two bands of one spin meet at the edge, to within 5 meV.", "Holes, whose edge lies at a point near k = (0.17, 0, −0.07): 30.3 mₑ at 6° from c, 100 at 6° from the normal to the bc plane and 190 along b, with a harmonic mean of 63. Their density-of-states mass, with all bands and valleys, is 24.0 mₑ. At the edge's own wavevector, the next band of its spin lies 0.09 eV lower. Among the states within 0.1 eV of the edge, that vertical distance falls to zero.", "HSE06 puts the conduction bottom at Γ, so the electrons' masses may differ from these.", "HSE06 puts the valence top at zone-boundary point k = (0, 0.5, 0.5), so the holes' masses may differ from these.", "The gap of these bands, 1.03 eV, is well under HSE06's, 4.85, so their edges may be other states than the real ones, or have other shapes.", "The remaining notes are on the crystal's structure and ground state.", "The ground state's band edges weren't searched for again with spin–orbit coupling, so its gap with that may be too wide."], "on_the_method": {"known_error": "We have no test on magnets or on bands as narrow as its electrons' and holes', whose masses depend strongly on the functional, and whose real carriers often hop as small polarons."}}, "run_times": {"this_property": ["r²SCAN single point with band energies, 7 runs (34 atoms, 100 k-points, spin-polarised): from 86 s (bands at 50 k-points) to 3.1 min (bands at 160 k-points) on 16 vCPUs (AMD EPYC), summing to 16 min.", "BoltzTraP2, band interpolation and Boltzmann transport (34 atoms, 20 bands, 62 irreducible k-points): 5 s on 4 vCPUs (AMD EPYC).", "Together these used 4.4 vCPU-hours."]}}